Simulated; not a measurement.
{"material": "amorphous Ta₆₂Mg₃₈ oxide", "family": "amorphous high-κ oxides", "design": {"base": "Ta", "second": "Mg", "second_percent": 38, "third": null, "third_percent": 0, "fourth": null, "fourth_percent": 0, "nitrogen": 0}, "nominal_atomic_percent": {"Mg": 12.97, "O": 65.87, "Ta": 21.16}, "method": "One cell of this glass, which learned potentials quenched from the melt and DFT then relaxed. One cell's values scatter about the glass's. Springs kept the hot anions from pairing. So fast a quench leaves more disorder than a real glass has, and the composition may really crystallise or unmix. VASP then calculated the cells in r²SCAN+rVV10 at one k-point, without spin. A cell counts as relaxed if no force is over 0.15 eV/Å. A learned potential proposes how the ions follow a strain or a field, and directions in which it slides are pinned. That can leave one cell's modulus a fifth too high. The moduli are Voigt's averages, an upper bound. Neighbours are counted within 1.32 times the cation's usual distance to its three nearest anions, and their means are over the cations. The mean bond length averages each kind of bond's median. The formation energy is from the elements' crystals and molecules, whose runs had their own cutoff and k-meshes, with no correction. The electrons' responses are plain r²SCAN's. The spectrum is of independent electrons on a finer mesh, with the empty bands raised by HSE06's shift. Tauc's line is fitted where α is 30,000 to 200,000 per cm, and no gap is given where it ends well below the cells' lowest transitions. The index is at 633 nm, from ε∞ in a finite field, with that spectrum's dispersion.", "check_against_measurements": {"summary": "Against measurements on dense films and bulk glasses of oxides and oxynitrides, this method's mean error, and its root-mean-square error in a change, were: density 1% low and 5% (45 cases); Young's modulus 18% low and 21% (29 cases); index 1% high and 3% (34 cases); dielectric constant κ 3% low and 37% (76 cases); Tauc gap 13% low and 23% (31 cases, and 1 with no value). Over amorphous materials of all sorts, they were 1% high and 2% for 50 bond lengths, and 1% high and 13% for 53 coordination numbers. No formation energy or thermal conductivity was compared.", "properties": {"density": {"bar": "met", "least_change_taken_as_resolved": "12%"}, "Young's modulus": {"bar": "missed, with an error in a change of 21% (23% among films), against a bar of 11% and 64% for predicting no change", "least_change_taken_as_resolved": "26%"}, "refractive index": {"bar": "missed, with an error in a change of 4.1% among films, against a bar of 3.5% and 19% for predicting no change", "least_change_taken_as_resolved": "7%"}, "dielectric constant κ": {"bar": "missed, with an error in a change of 37% (45% among films), against a bar of 15% and 90% for predicting no change", "least_change_taken_as_resolved": "57%"}, "Tauc gap": {"bar": "missed, with an error in a change of 23%, against a bar of 9% and 39% for predicting no change", "least_change_taken_as_resolved": "26%"}, "mean bond length": {"bar": "missed, with an error in a change of 2.7% among films, against a bar of 2% and 22% for predicting no change", "least_change_taken_as_resolved": "4%"}, "mean coordination number": {"bar": "missed, with an error in a change of 13% (15% among films), against a bar of 10% and 69% for predicting no change", "least_change_taken_as_resolved": "17%"}}}, "atoms_in_the_cell": {"Mg": 13, "O": 63, "Ta": 20}, "density_g_per_cm3": 7.137, "youngs_modulus_gpa": 116.227, "mean_coordination": 5.636, "mean_bond_length_angstrom": 2.011, "formation_energy_ev_per_atom": -3.061, "bulk_modulus_gpa": 112.451, "shear_modulus_gpa": 43.769, "failures": [], "structure_from_the_learned_potential": {"cubic_cell_side_angstrom": 10.526, "positions_angstrom": {"Mg": [[6.074, 9.29, 2.718], [6.548, 0.876, 4.611], [6.062, 3.72, 2.038], [2.342, 1.689, 6.365], [3.143, 8.352, 3.92], [8.423, 3.534, 3.995], [0.51, 9.93, 1.795], [5.991, 3.213, 6.308], [0.824, 6.6, 2.728], [8.042, 9.428, 7.674], [2.922, 4.263, 1.586], [3.163, 7.882, 8.391], [0.718, 2.391, 0.615]], "O": [[4.604, 7.043, 4.569], [0.591, 0.945, 6.88], [4.227, 10.411, 10.282], [3.318, 9.85, 5.206], [2.506, 0.177, 1.756], [7.043, 7.706, 1.689], [1.182, 4.913, 8.936], [2.625, 2.054, 4.508], [2.642, 3.023, 0.035], [4.135, 4.283, 6.348], [1.626, 8.728, 7.254], [9.12, 6.264, 1.173], [6.214, 5.734, 6.044], [9.158, 9.294, 1.104], [4.306, 8.601, 2.286], [7.609, 2.323, 2.499], [1.722, 8.237, 1.848], [1.548, 3.985, 6.114], [4.125, 5.129, 8.894], [7.387, 9.222, 9.573], [5.215, 2.0, 9.406], [4.288, 2.726, 1.996], [6.166, 10.456, 7.92], [9.896, 7.271, 9.641], [1.606, 7.224, 4.518], [5.033, 0.518, 3.343], [6.866, 6.697, 9.821], [7.016, 4.05, 7.822], [8.92, 5.054, 8.819], [0.103, 10.1, 3.726], [6.029, 9.53, 5.331], [8.549, 4.759, 5.531], [7.84, 10.305, 3.35], [10.03, 1.119, 1.441], [1.965, 8.997, 9.733], [10.524, 4.91, 3.553], [9.683, 3.644, 0.049], [2.5, 6.443, 7.102], [6.51, 10.392, 1.124], [4.744, 8.26, 7.177], [9.951, 8.507, 5.929], [1.541, 2.871, 2.408], [7.403, 7.695, 4.323], [6.635, 4.141, 0.016], [5.042, 1.475, 6.017], [7.638, 2.308, 5.443], [1.385, 1.021, 9.707], [4.099, 7.504, 10.224], [7.471, 4.931, 2.922], [8.55, 10.473, 5.972], [2.835, 4.811, 3.707], [5.555, 3.838, 4.112], [7.704, 1.539, 10.262], [9.75, 9.831, 8.594], [8.897, 2.276, 7.973], [3.163, 0.281, 7.827], [1.254, 5.501, 1.041], [10.09, 6.162, 6.893], [4.689, 5.301, 1.383], [9.704, 7.596, 3.347], [2.914, 2.71, 7.96], [10.17, 2.498, 4.755], [7.605, 7.553, 7.054]], "Ta": [[3.472, 1.383, 2.93], [8.084, 6.63, 2.812], [9.3, 1.643, 6.288], [2.548, 4.61, 7.66], [10.428, 5.476, 10.267], [6.025, 7.643, 5.869], [3.18, 8.888, 0.816], [8.355, 7.946, 0.043], [9.222, 9.213, 4.356], [8.211, 0.81, 1.615], [4.416, 5.093, 4.723], [0.962, 10.168, 8.406], [1.148, 3.605, 4.125], [0.871, 7.294, 6.231], [4.545, 10.274, 6.525], [3.308, 1.688, 9.512], [5.244, 5.841, 10.225], [8.145, 5.602, 7.037], [6.115, 0.306, 9.789], [7.98, 3.424, 9.42]]}}, "structure_relaxed_by_dft": {"cubic_cell_side_angstrom": 10.477, "positions_angstrom": {"Mg": [[6.062, 9.243, 2.749], [6.515, 0.975, 4.465], [6.035, 3.708, 2.045], [2.287, 1.209, 6.159], [3.099, 8.423, 3.952], [8.5, 3.562, 3.957], [0.504, 9.868, 1.821], [6.007, 3.278, 6.217], [0.886, 6.547, 2.745], [7.953, 9.389, 7.674], [2.914, 4.256, 1.512], [3.199, 7.961, 8.364], [0.735, 2.364, 0.609]], "O": [[4.558, 7.04, 4.543], [0.529, 0.804, 6.876], [4.172, 10.362, 10.241], [3.227, 9.978, 5.229], [2.481, 0.175, 1.779], [7.022, 7.66, 1.673], [1.167, 4.854, 8.87], [2.615, 2.169, 4.536], [2.596, 3.038, 10.406], [4.108, 4.258, 6.294], [1.602, 8.662, 7.256], [9.058, 6.208, 1.132], [6.165, 5.694, 5.991], [9.105, 9.262, 1.089], [4.298, 8.572, 2.32], [7.571, 2.308, 2.537], [1.718, 8.2, 1.892], [1.509, 4.391, 5.974], [4.125, 5.007, 8.874], [7.226, 9.153, 9.56], [5.143, 1.991, 9.304], [4.263, 2.73, 1.917], [6.188, 10.461, 7.865], [9.871, 7.217, 9.587], [1.651, 7.175, 4.536], [4.965, 0.568, 3.301], [6.865, 6.64, 9.714], [6.959, 4.023, 7.812], [8.873, 5.002, 8.802], [0.126, 10.066, 3.751], [5.951, 9.495, 5.191], [8.506, 4.715, 5.553], [7.824, 10.257, 3.345], [10.002, 1.115, 1.464], [1.925, 8.92, 9.742], [10.374, 4.849, 3.468], [9.643, 3.597, 0.065], [2.578, 6.46, 7.204], [6.457, 10.36, 1.152], [4.771, 8.267, 7.13], [9.991, 8.426, 5.916], [1.578, 2.856, 2.388], [7.415, 7.675, 4.305], [6.597, 4.113, 0.047], [5.104, 1.52, 5.972], [7.645, 2.304, 5.378], [1.356, 0.979, 9.661], [4.112, 7.471, 10.176], [7.422, 4.9, 2.941], [8.49, 10.374, 5.968], [2.803, 4.859, 3.59], [5.486, 3.795, 4.077], [7.657, 1.518, 10.234], [9.61, 9.707, 8.678], [8.848, 2.23, 7.954], [3.2, 0.191, 7.802], [1.277, 5.485, 1.034], [10.001, 6.161, 6.954], [4.683, 5.306, 1.395], [9.707, 7.557, 3.31], [2.7, 2.602, 7.725], [10.214, 2.498, 4.815], [7.56, 7.535, 7.016]], "Ta": [[3.401, 1.45, 2.906], [8.088, 6.578, 2.787], [9.239, 1.608, 6.262], [2.573, 4.562, 7.62], [10.396, 5.426, 10.211], [6.007, 7.6, 5.802], [3.175, 8.84, 0.845], [8.321, 7.903, 0.021], [9.21, 9.133, 4.388], [8.183, 0.798, 1.628], [4.361, 5.086, 4.665], [0.876, 10.039, 8.43], [1.165, 3.653, 4.124], [0.932, 7.148, 6.261], [4.642, 10.275, 6.493], [3.244, 1.691, 9.335], [5.244, 5.79, 10.174], [8.1, 5.589, 7.049], [6.05, 0.303, 9.78], [7.94, 3.381, 9.388]]}}, "run_times": ["melt and quench on the learned potential PET-MAD-S 1.6 (with VASP's single points, to correct its pressure), 6 runs (96 to 103 atoms): 3,627 to 8,147 s each on 4 vCPUs (AMD EPYC, Intel Xeon).", "r²SCAN+rVV10 relaxation in VASP, 6 runs (96 to 103 atoms): 409 to 1,597 s each on 16 vCPUs (AMD EPYC, Intel Xeon).", "r²SCAN response to a field in VASP, 4 runs (96 to 103 atoms): 780 to 2,538 s each on 16 vCPUs (AMD EPYC, Intel Xeon).", "r²SCAN+rVV10 force constants in VASP, 4 runs (96 to 103 atoms): 432 to 883 s each on 16 vCPUs (AMD EPYC, Intel Xeon).", "r²SCAN+rVV10 elastic constants in VASP, 6 runs (96 to 103 atoms): 751 to 1,763 s each on 16 vCPUs (AMD EPYC, Intel Xeon).", "HSE06 levels in VASP, 4 runs (96 to 103 atoms): 125 to 391 s each on 16 vCPUs (AMD EPYC).", "r²SCAN optical spectrum in VASP, 4 runs (96 to 103 atoms): 365 to 816 s each on 16 vCPUs (AMD EPYC, Intel Xeon)."]}